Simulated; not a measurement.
{"formula": "Ca2CuAu", "space_group": "P2_1/m", "property": "optical response and colour of a metal", "method": {"name": "r²SCAN", "program": "dft", "known_error": "In our tests on 21 metals, its reflectance near 633 nm missed the measured one by 4 percentage points in the median, but by 19 to 28 in copper, TiN and AuAl₂, and in an earlier test by 38 in VN."}, "notes": ["The spectrum is that of independent particles, without local fields or spin–orbit coupling. The free electrons' damping isn't calculated, but taken as 0.1 eV. The transitions between bands are smeared by 0.1 eV, and their lifetimes, which would smooth peaks and dips, are left out.", "A reflectance is a flat surface's at normal incidence, and the colour is that of its mirror reflection in daylight. They and ε are means over polarisations. The film is free-standing and has that mean ε, and the sunlight is AM1.5G. The sphere is far smaller than the wavelength, and a value for a range is a mean over photon energy. The dip is the lowest clear local minimum from 390 to 750 nm, and its place is only rough.", "r²SCAN puts the filled d bands of Cu and Au too high, so any transitions from them begin too low, in a true metal by some tenths of an eV.", "The lowest plasmon is taken as the first energy at which ε₁ rises through zero with an ε₂ under 2, or under 5 if that zero is sharp. The strongest peak of energy loss can lie far higher. Over 8 eV ε₁ often grazes zero, so the plasmon can be many eV wide, and another zero could have counted. Its energy hasn't been tested against measurement."], "structure": {"cell": {"a": 5.806, "b": 4.366, "c": 8.235, "beta": 110.28}, "sites": [["Ca", "2e", 0.2123, 0.25, 0.4282], ["Ca", "2e", 0.7144, 0.25, 0.9296], ["Cu", "2e", 0.65, 0.25, 0.2841], ["Au", "2e", 0.1487, 0.25, 0.7832]], "relaxed_in": "r²SCAN", "starting_structure": "a calculated one from the Alexandria database"}, "values": {"unscreened_plasma_energy_of_free_electrons_eV": 4.55, "least_unscreened_plasma_energy_over_polarisations_eV": 3.74, "polarisation_of_plasmon_and_onset": "in the direction in which the crystal conducts best", "lowest_plasmon_eV": 8.48, "interband_onset_eV": null, "reflectance_percent": {"450 nm": 51, "550 nm": 56, "633 nm": 55, "650 nm": 56}, "permittivity_at_633_nm": {"ε1": -5.1, "ε2": 11}, "dip_in_reflectance": {"wavelength_nm": 570, "reflectance_percent": 55}, "interband_ε2": {"0.5 eV": 40, "0.75 eV": 36, "1 eV": 27, "1.25 eV": 16, "1.5 eV": 13, "2 eV": 11, "3 eV": 5.5, "5 eV": 3.3}, "plasmonic_quality_−ε1/ε2_at_633_nm": 0.45, "colour_CIELAB": {"L*": 80, "a*": -4, "b*": 3, "C*": 5}, "sunlight_absorbed_by_an_opaque_piece_percent": 36, "daylight_through_a_10_nm_film_percent": 38, "width_of_hyperbolic_range_eV": 0.0, "absorption_of_a_small_sphere_in_water_um2_per_um3": {"400 to 700 nm": 33, "700 to 1350 nm": 7.1}, "mean_interband_ε2_from_800_to_2500_nm": 25}, "ground_state": {"method": "r²SCAN", "program": "dft", "energy_above_hull_meV_per_atom": 20, "magnetic_order": "none"}, "notes_on_the_results": {"notes": ["The free electrons' plasma energy is 4.55 eV (5.7 along b, 4.0 at 49° from c and 3.7 at 29° from a). The plasmon is given for light polarised in the direction in which the crystal conducts best. That polarisation's ε₁ first rises through zero at 6.27 eV, but with an ε₂ of 2.5 that is too damped to count as a plasmon. With such a loss a zero counts only if its width is under a fifth of its energy, and this one's width is 4.58 eV. The lowest zero that is sharp, or has little loss, is the plasmon at 8.48 eV.", "Up to 8 eV, the mean ε₂ of the transitions between bands has a local peak of 3.6 at 5.2 eV. For light polarised in the direction in which the crystal conducts best, the ε₂ of the transitions between bands is already over 1 at 0.3 eV, the lowest energy that is looked at, so no onset is given. A clear window, in which it stays under 1 just above the plasmon, is looked for only where the plasmon lies under 5 eV.", "At 633 nm, depending on the polarisation, the reflectance runs from 52 to 59%, a contrast of 7 points.", "Between 0.5 and 5 eV, a small sphere of it in water absorbs with its most prominent peak at 3.84 eV, where its cross-section for each volume is 96 μm² per μm³ and ε is −2.4 + 2.8i for the polarisation that absorbs most. The sphere's plasmon needs ε₁ near −3.5 and a small ε₂.", "From 4.24 eV to 6.64 eV, ε₁ is negative for one polarisation and positive for another. But to count as hyperbolic it has to be larger in size than ε₂ in both, and no such range is 0.05 eV wide. Within that stretch it comes nearest at 4.53 eV, where ε is −0.76 + 2.6i at 23° from a and 0.68 + 2.3i at 43° from c."]}, "run_times": {"this_property": ["r²SCAN single point with independent-particle optics (8 atoms, 288 k-points, 144-point k-mesh for the optics, 135 bands, k·p interpolation between the k-points): 1.9 min on 4 vCPUs (AMD EPYC)."]}}